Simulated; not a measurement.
{"material": "rutile TiO₂ with 1 B for Ti and 1 interstitial H in 16 formula units, in the lowest arrangement found, stress-free", "wanted": "its permittivity, soft modes and gap, as a capacitor's dielectric", "series": ["rutile TiO₂ with 1 M for Ti and 1 interstitial H in 16 formula units, in the lowest arrangement found, stress-free: M changes", "rutile TiO₂ with n times 1 B for Ti and 1 interstitial H, in the lowest arrangement found, stress-free: the share changes", "rutile TiO₂ with 1 B for Ti in 16 formula units, made neutral, in the lowest arrangement found, stress-free: what makes it neutral changes"], "method": "Plane-wave PAW DFT in VASP 6.6.1 (a patched build, r10), at 0 K and without spin, in a neutral periodic cell, Ti₁₅BHO₃₂. It has a cutoff of 600 eV, mostly the GW potentials, a correction for Pulay stress, and 8 k-points, moved a quarter of a step off Γ. The learned potential PET-MAD relaxed all 10 distinct arrangements of the added and missing atoms. It then searched for distortions from 214 shaken starts, and PBEsol relaxed its lowest 4 minima and went on from the lowest. The arrangements had two searches, of which the second and longer favoured symmetric ones, and replaced the first only if PBEsol put it 3 meV per formula unit lower. Each functional relaxed the atoms and the lattice itself, and went on downhill wherever a vibration at Γ was unstable, alone or with a strain, whose stiffness was taken from the learned potential. So only distortions with this cell's period were tried. Force constants are by central differences: along all 144 directions in PBEsol, and along the soft and polar ones (16 in r²SCAN+rVV10 and 16 in the LDA) in the others, with PBEsol's between the rest. Optical permittivities and Born charges are by perturbation theory, which VASP doesn't have for meta-GGAs. So each permittivity that is labelled r²SCAN+rVV10 has that functional's structure and forces, but PBEsol's optical part and Born charges on that structure. For fields of 1 MV/cm, the atoms are relaxed at fixed strain under the field's forces on their zero-field Born charges, with the symmetry that the field leaves. Gaps are on a finer mesh through Γ. A hybrid's is for the r²SCAN+rVV10 structure, as PBEsol's gap there plus the hybrid's change from it on a coarse mesh. The dielectric-dependent hybrid is PBE0 with its share of exact exchange set to 1 over PBEsol's mean optical permittivity there.", "definitions": "Permittivities are relative and at fixed strain, for one domain with classical ions at 0 K, and have no part from moving walls, hopping defects or carriers. a, b and c are the conventional axes of the ideal rutile structure, as this cell deforms them. Where it shears them, values along a, b and c are along the three perpendicular directions that lie nearest to them. A mean is a third of the trace. A numerical range is for every force constant being 0.1 eV/Å² stiffer or softer, and a permittivity is given as over a value where a direction that carries a dipole is too flat to resolve. The permittivity between two fields is the change in electric displacement over the change in field, each applied to the relaxed cell. An axis's soft mode is the lowest transverse vibration that gives at least a tenth of the ions' permittivity along it, or else the one that gives most. Where several give about a tenth, a slight change in the forces can change which that is. A negative frequency is an imaginary one. A polar distortion is one that allows a polarisation which the ions on their ideal sites wouldn't, and may be only a dopant's off-centring. Shifts are from the nearest ideal sites, less the anions' mean shift. Their polarisation has no part from the electrons, and includes that of the atoms that move around a dopant or vacancy, which isn't ferroelectricity. Space groups hold within 0.012 Å, and coordinations are Hoppe's effective ones. A cell's framework is the bonds of the cations on Ti's sites, up to 1.3 times each one's mean length. The cell counts as its phase while it keeps most of the ideal framework's bonds, gains few others, and keeps roughly its shape, so it may be tilted, distorted, or rebuilt around a dopant.", "known_errors": ["Against measurements, where the first method is judged by marks that were set beforehand. In these checks alone, a cell with any polar distortion counts as having a 1/ε of 0, since none of the measured crystals is ferroelectric.", "1/ε of rutile, anatase, SnO₂ and GeO₂ at room temperature, in r²SCAN+rVV10, PBEsol and the LDA: 7 values are off by a mean 27%, 31% and 21%, or with signs −23%, −31% and −19% (mark 20%). That misses.", "1/ε of rutile, titanates and BaZrO₃ under 50 K, in r²SCAN+rVV10, PBEsol and the LDA: 6 values are off by a mean 32%, 49% and 31%, or with signs −27%, −49% and −2.7% (mark 20%). That misses.", "1/ε between undoped oxides or their axes, in r²SCAN+rVV10, PBEsol and the LDA: 20 changes are off by 23%, 24% and 26% of their mean size (mark 50%); the sign is right in 20, 20 and 20 of 20 (mark 80%). That passes. Scored again afterwards, with each polar cell's own permittivity: 20 changes are off by 24%, 26% and 26% of their mean size; the sign is right in 20, 19 and 20 of 20.", "1/ε with doping or alloying, in rutile, perovskites and MgO, where Al in rutile has only a sign, in r²SCAN+rVV10, PBEsol and the LDA: 7 changes are off by 132%, 122% and 136% of their mean size (mark 50%); the sign is right in 8, 5 and 7 of 10 (mark 80%). That misses. Scored again afterwards, with each polar cell's own permittivity: 7 changes are off by 62%, 72% and 63% of their mean size; the sign is right in 8, 6 and 7 of 10.", "SrTiO₃'s permittivity between ±1 MV/cm at room temperature, from a fit that is probably extrapolated, and which of two directions in rutile a field lowers more, in r²SCAN+rVV10, PBEsol and the LDA: 1 value is off by 39%, 54% and 17%, or with signs 39%, 54% and 17% (mark 30%); the sign is right in 1, 1 and 1 of 1 (mark 100%). That misses.", "Undoped oxides' soft modes at room temperature, in r²SCAN+rVV10, PBEsol and the LDA: 11 values are off by a mean 17%, 27% and 15%, or with signs −14%, −27% and −9% (mark 15%). That misses.", "Undoped oxides' lattice constants at room temperature, in r²SCAN+rVV10, PBEsol and the LDA: 12 values are off by a mean 0.2%, 0.3% and 1.2%, or with signs −0.2%, −0.3% and −1.2% (mark 0.5%). That passes.", "Undoped oxides' optical permittivity, which for the first method is PBEsol's on its structure, in r²SCAN+rVV10, PBEsol and the LDA: 7 values are off by a mean 15%, 16% and 15%, or with signs 15%, 16% and 15% (mark 10%). That misses.", "Undoped oxides' gaps, mostly optical ones, in HSE06, the dielectric-dependent hybrid, r²SCAN+rVV10, PBEsol and the LDA: 18 values are off by a mean 8%, 6%, 29%, 42% and 40%, or with signs −2.6%, 3.0%, −29%, −42% and −40% (mark 10%); 11 changes are off by 38%, 20%, 38%, 48% and 43% of their mean size (mark 50%); the sign is right in 10, 11, 10, 9 and 10 of 11 (mark 80%). That passes.", "Undoped rutile TiO₂ is much too soft here. Its permittivity in r²SCAN+rVV10 is about 270 along a and 440 along c, against a measured 90 and 167 at room temperature, and 115 and 251 at 4 K (Samara and Peercy). So it probably turns polar too readily with strain or dopants. In PBEsol even the stress-free crystal distorts, by its vibration at (½, ½, ¼), which the real one doesn't.", "A ferroelectric cell's permittivity is that of one frozen domain. So a dopant or strain that makes it more polar can lower it here, and yet raise it at room temperature, by bringing the Curie point nearer. No such permittivity has a check against measurements.", "A finer k-mesh moved a soft mode's force constant by up to 0.1 eV/Å² in rutile, anatase and SrTiO₃, which is about 3% of a permittivity of 100, and 30% of one of 1,000. Equivalent axes can differ by as much. Four cases were repeated whole on finer meshes, which moved their gaps by under 1%.", "In the first 63 repeats in Quantum ESPRESSO, with other potentials, PBEsol's 1/ε differed by a median 3%. Soft crystals differed more: KTaO₃'s permittivity was about 330 here and 2,500 there, and BaO's 109 and 75.", "A doped cell is one arrangement, and not an average over them. So the arrangement, and the cell's shape, can decide the sign of a change, and of a trend with the share.", "The learned potential slightly favours polar forms. Of the first 135 cells that were searched again from another seed, two ended lower, by 1 and 4 meV per formula unit. "], "doubts": ["Some of these results are doubtful; see the notes after them."], "static_permittivity_along_a_b_c": {"r²SCAN+rVV10": [119, 130, 170], "PBEsol": [144, 163, 245], "LDA": [96.7, 110, 151]}, "mean_static_permittivity": {"r²SCAN+rVV10": 140, "PBEsol": 184, "LDA": 119}, "principal_static_permittivities": {"r²SCAN+rVV10": [111, 133, 175], "PBEsol": [133, 158, 261], "LDA": [93.2, 110, 154]}, "optical_permittivity_along_a_b_c": {"PBEsol on the r²SCAN+rVV10 structure": [6.8, 6.85, 8.03], "PBEsol": [6.74, 6.8, 8.0], "LDA": [6.88, 6.92, 8.07]}, "along c (the most polarisable axis in PBEsol)": {"static_permittivity's_numerical_range": {"r²SCAN+rVV10": [162, 179], "PBEsol": [226, 268], "LDA": [145, 157]}, "permittivity_between_fields_of_±1_MV_per_cm": {"r²SCAN+rVV10": 154, "PBEsol": 200, "LDA": 143}, "polarisation_gained_in_each_field_uC_per_cm2": {"r²SCAN+rVV10": [13.42, 13.67], "PBEsol": [16.68, 18.58], "LDA": [12.33, 12.73]}, "energy_stored_in_each_field_J_per_cm3": {"r²SCAN+rVV10": [6.39, 6.53], "PBEsol": [7.56, 8.6], "LDA": [5.99, 6.24]}}, "soft_mode_along_a_b_c_per_cm": {"r²SCAN+rVV10": [73, 85, 88], "PBEsol": [64, 79, 64], "LDA": [78, 90, 96]}, "its_share_of_the_ions'_permittivity": {"r²SCAN+rVV10": [0.3, 0.15, 0.12], "PBEsol": [0.35, 0.21, 0.18], "LDA": [0.17, 0.13, 0.12]}, "the_cell's_lowest_and_highest_optical_vibration_per_cm": {"PBEsol": [64, 3158]}, "gap_eV": {"r²SCAN+rVV10": 2.32, "PBEsol": 1.96, "LDA": 1.93, "HSE06": 3.51, "dielectric-dependent hybrid": 3.21}, "dielectric-dependent_hybrid's_share_of_exact_exchange": 0.138, "space_group": {"r²SCAN+rVV10": "P1, whose arrangement is itself polar", "PBEsol": "P1, whose arrangement is itself polar", "LDA": "P1, whose arrangement is itself polar"}, "a_b_c_A": {"r²SCAN+rVV10": [4.58, 4.628, 2.934], "PBEsol": [4.583, 4.641, 2.925], "LDA": [4.538, 4.597, 2.904]}, "angles_deg": {"r²SCAN+rVV10": [90.0, 90.2, 90.2], "PBEsol": [90.0, 90.2, 90.2], "LDA": [90.0, 90.3, 90.2]}, "volume_per_formula_unit_A3": {"r²SCAN+rVV10": 31.09, "PBEsol": 31.1, "LDA": 30.29}, "mean_polar_shift_of_Ti_along_a_b_c_A": {"r²SCAN+rVV10": [0.004, 0.035, 0.023], "PBEsol": [0.003, 0.037, 0.031], "LDA": [0.0, 0.035, 0.026]}, "polarisation_of_the_ions'_shifts_by_formal_charges_uC_per_cm2": {"r²SCAN+rVV10": 19.8, "PBEsol": 20.4, "LDA": 20.2}, "what_explains_them_in_r²SCAN+rVV10": {"by_element": {"Ti": {"mean_bond_A": 1.948, "shortest_bond_A": 1.762, "coordination": 5.8, "largest_shift_A": 0.21, "mean_PBEsol_born_charge_along_a_b_c_e": [5.94, 6.05, 7.22]}, "B": {"mean_bond_A": 1.39, "shortest_bond_A": 1.378, "coordination": 3.0, "largest_shift_A": 1.17, "mean_PBEsol_born_charge_along_a_b_c_e": [3.18, 1.5, 3.82]}, "O": {"largest_shift_A": 0.31, "mean_PBEsol_born_charge_along_a_b_c_e": [-2.92, -2.9, -3.53]}, "H": {"mean_bond_A": 0.981, "shortest_bond_A": 0.981, "coordination": 1.0, "largest_shift_A": 0.79, "mean_PBEsol_born_charge_along_a_b_c_e": [1.0, 0.47, 0.71]}}, "framework's_bonds": {"ideal": 96, "lost": 3, "new": 0}, "valence_edge": {"over_the_mean_potential_at_the_oxygen_cores_eV": 122.74, "elements'_shares": {"O": 0.97}}, "conduction_edge": {"over_the_mean_potential_at_the_oxygen_cores_eV": 125.06, "elements'_shares": {"Ti": 0.95, "O": 0.05}}}, "changes": {"from": "rutile TiO₂, stress-free", "1000 over the mean static permittivity": {"r²SCAN+rVV10": 4.1, "PBEsol": 3.3, "LDA": 4.3, "methods_agree_on_the_sign": "yes"}, "the permittivity between fields of ±1 MV/cm along the most polarisable axis": {"r²SCAN+rVV10": -150.0, "PBEsol": -215.0, "LDA": -129.0, "methods_agree_on_the_sign": "yes"}, "the gap, in eV": {"r²SCAN+rVV10": 0.11, "PBEsol": 0.09, "LDA": 0.09, "HSE06": 0.11, "dielectric-dependent hybrid": 0.21, "methods_agree_on_the_sign": "yes"}}, "r²SCAN+rVV10_structure": {"cell_A": [[4.56, 4.619, 5.86], [4.581, 4.618, -5.875], [-4.579, 4.638, -5.859]], "fractional_positions": {"Ti": "0.1177 0.3825 0.9789; 0.9905 0.0023 0.9892; 0.3791 0.1140 0.0140; 0.1220 0.8725 0.5020; 0.0143 0.4877 0.4911; 0.3711 0.6348 0.4943; 0.6281 0.3773 0.4924; 0.5057 0.0051 0.5068; 0.8841 0.1230 0.4970; 0.2493 0.7486 0.0004; 0.6317 0.8656 0.0129; 0.4986 0.5019 0.9915; 0.8759 0.6206 0.9988; 0.7519 0.2461 0.0024; 0.7524 0.7446 0.5009", "B": "0.3728 0.2367 0.6322", "O": "0.0851 0.0932 0.4848; 0.2527 0.2689 0.6888; 0.4593 0.0613 0.6862; 0.9993 0.4933 0.2813; 0.0921 0.5986 0.9918; 0.2628 0.2123 0.2856; 0.1455 0.1562 0.9777; 0.3427 0.3487 0.9935; 0.6006 0.0952 0.0041; 0.0269 0.9692 0.8005; 0.2715 0.7216 0.8022; 0.1517 0.6457 0.4999; 0.3473 0.8426 0.5056; 0.5270 0.4711 0.8032; 0.2186 0.7734 0.1948; 0.4076 0.3834 0.5211; 0.5902 0.5974 0.4913; 0.7757 0.2246 0.8018; 0.4703 0.5235 0.1960; 0.6459 0.1522 0.4971; 0.8511 0.3419 0.5046; 0.7182 0.2807 0.1922; 0.9732 0.0240 0.1910; 0.7126 0.7787 0.6868; 0.9653 0.5272 0.6870; 0.5208 0.9758 0.3032; 0.4026 0.8978 0.0040; 0.7770 0.7201 0.3009; 0.6365 0.6640 0.9814; 0.8376 0.8558 0.9833; 0.8997 0.4014 0.9969; 0.8946 0.8987 0.4960", "H": "0.1788 0.2019 0.3326"}}, "notes_on_the_results": {"doubts": ["In r²SCAN+rVV10, PBEsol and the LDA the cell is polar, so its permittivity may be a frozen ferroelectric's, and far from that at room temperature."]}, "run_times": ["a search with the learned potential PET-MAD, 2 runs (49 atoms): 378 to 447 s each on 16 vCPUs (AMD EPYC).", "a search with the learned potential PET-MAD, 2 runs (49 atoms): 299 to 405 s each on 32 vCPUs (AMD EPYC, Intel Xeon).", "PBEsol relaxation in VASP, 10 runs (49 atoms): 152 to 891 s each on 32 vCPUs (AMD EPYC, Intel Xeon).", "PBEsol forces on displaced atoms in VASP, 36 runs (49 atoms): 969 to 3,642 s each on 32 vCPUs (AMD EPYC, Intel Xeon).", "r²SCAN+rVV10 relaxation in VASP, 4 runs (49 atoms): 654 to 1,969 s each on 32 vCPUs (AMD EPYC, Intel Xeon).", "PBEsol permittivity and Born charges by perturbation theory in VASP, 3 runs (49 atoms): 2,440 to 3,478 s each on 32 vCPUs (AMD EPYC, Intel Xeon).", "r²SCAN+rVV10 forces on displaced atoms in VASP, 18 runs (49 atoms): 814 to 2,052 s each on 32 vCPUs (AMD EPYC, Intel Xeon).", "r²SCAN+rVV10 relaxation under constant forces in VASP, 4 runs (49 atoms): 1,384 to 2,402 s each on 32 vCPUs (AMD EPYC).", "r²SCAN+rVV10 levels on a fine mesh in VASP (49 atoms): 965 s on 32 vCPUs (AMD EPYC).", "PBEsol relaxation under constant forces in VASP, 2 runs (49 atoms): 535 to 1,226 s each on 32 vCPUs (AMD EPYC, Intel Xeon).", "PBEsol levels on a fine mesh in VASP, 3 runs (49 atoms): 585 to 912 s each on 32 vCPUs (AMD EPYC, Intel Xeon).", "LDA relaxation in VASP, 2 runs (49 atoms): 365 to 749 s each on 32 vCPUs (AMD EPYC).", "LDA forces on displaced atoms in VASP, 9 runs (49 atoms): 285 to 2,099 s each on 32 vCPUs (AMD EPYC, Intel Xeon).", "LDA permittivity and Born charges by perturbation theory in VASP (49 atoms): 2,658 s on 32 vCPUs (AMD EPYC).", "LDA relaxation under constant forces in VASP, 2 runs (49 atoms): 587 to 617 s each on 32 vCPUs (AMD EPYC).", "LDA levels on a fine mesh in VASP (49 atoms): 524 s on 32 vCPUs (Intel Xeon).", "HSE06 single point in VASP, 2 runs (49 atoms): 988 to 1,653 s each on 32 vCPUs (Intel Xeon).", "dielectric-dependent hybrid single point in VASP (49 atoms): 1,402 s on 32 vCPUs (AMD EPYC)."]}